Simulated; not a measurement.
{"formula": "Tm", "space_group": "P6_3/mmc", "property": "relaxed structure and ground state", "method": {"name": "rVV10", "program": "VASP 6.6.1", "in_general": "The crystal is relaxed with density functional theory in VASP, a plane-wave PAW code, using rVV10, a nonlocal van der Waals functional, with spin. DFT starts from a learned potential's guess (PET-MAD or PET-OMat) where that lies near the starting structure, and from the starting structure too where the guess goes far. A few collinear magnetic orders are tried wherever a moment survives, and the relaxation keeps the starting symmetry unless such an order lowers it. All this is at 0 K, for perfectly ordered crystals, without zero-point energy, spin–orbit coupling or a Hubbard U. VASP gives the energies, forces and stresses, and our own optimiser moves the atoms and the cell, with the stress corrected for the finite cutoff.", "caveats": ["Holding 4f in the core can leave false steps in formation energy against La and Lu, which keep it in the valence. We haven't measured them in rVV10. A frozen 4f shell overstates the lanthanides' contraction. In our r²SCAN tests against measured cells, insulators' volumes were typically 2% too large with Pr or Nd and 1 to 2% too small with Dy to Tm, against 0.5% too large with Y, La or Lu.", "Our PAW files hold the 4f electrons of Tm in the core, as those of a trivalent ion, so its 4f moments and levels are left out unless a method treats that shell by name."]}, "notes": ["Tm is calculated as trivalent, with its 4f electrons held in the core, so their moment and levels are left out.", "Holding 4f in the core can leave false steps in formation energy against La and Lu, which keep it in the valence. We haven't measured them in rVV10. A frozen 4f shell overstates the lanthanides' contraction. In our r²SCAN tests against measured cells, insulators' volumes were typically 2% too large with Pr or Nd and 1 to 2% too small with Dy to Tm, against 0.5% too large with Y, La or Lu."], "structure": {"cell": {"a": 3.557, "c": 5.536}, "sites": [["Tm", "2c", "1/3", "2/3", 0.25]], "relaxed_in": "rVV10", "starting_structure": "a measured one from the Crystallography Open Database", "before_relaxation": {"space_group": "P6_3/mmc", "cell": {"a": 3.543, "c": 5.571}, "sites": [["Tm", "2c", "1/3", "2/3", 0.25]]}}, "values": {"volume_Å3_per_atom": 30.33, "density_g_per_cm3": 9.25, "formation_energy_eV_per_atom": 0.0, "band_gap_eV": 0.0, "magnetic_order_without_4f_moments": "none"}, "measured": ["Measured at an unlisted temperature: a = 3.543 Å and c = 5.571 Å (Harris and Raynor, Journal of the Less-Common Metals 17, 336, 1969; COD 1540058). The relaxed volume is 0.2% larger."], "notes_on_the_results": {"notes": ["Relaxed Tm: space group P6_3/mmc, 2 atoms in the primitive cell, 30.33 Å³ per atom, 9.25 g/cm³", "Neighbours: Tm has 12 Tm (6 at 3.45 and 6 at 3.56 Å) [anticuboctahedron].", "Formation energy: 0.000 eV per atom, from hcp Tm (space group P6_3/mmc).", "Magnetism: no moments. No lower state came from starting with parallel or opposed spins. Tm's 4f moment is left out, since its 4f electrons are held in the core.", "Band gap (rVV10): none, so it is a metal. The density of states at the Fermi level, averaged over about 0.1 eV, is 1.70 per eV per atom."]}, "run_times": {"this_calculation": ["VASP, rVV10 single point, 7 runs (light settings): from 10 s (2 atoms, 847 k-points) to 65 s (4 atoms, 378 k-points, spin-polarised) on 16 vCPUs, summing to 2.9 min.", "The learned potential PET-OMat, finite-difference Hessian to precondition DFT's relaxation, 2 runs (2 atoms): 12 to 13 s each on 4 vCPUs (AMD EPYC).", "VASP, rVV10 relaxation, 2 runs (2 atoms): 30 s (847 k-points, 3 steps) and 32 s (2,250 k-points, 4 steps) on 16 vCPUs.", "VASP, rVV10 single point with band energies (2 atoms, 847 k-points, bands at 174 k-points): 11 s on 16 vCPUs (AMD EPYC).", "Together these used 67 vCPU-minutes."]}}